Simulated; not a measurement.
{"material": "amorphous Ti₀.₇Zn₀.₃O₁.₂₄N₀.₃₁ on GaN", "family": "amorphous insulators on GaN and silicon carbide", "design": {"channel": "GaN", "host": "Ti", "guest": "Zn", "share": 0.3, "nitrogen": 0.2}, "what": "one cell of amorphous Ti₀.₇Zn₀.₃O₁.₂₄N₀.₃₁", "formula": "Ti31Zn13N14O54", "method": "Quenched from the melt with the learned potential PET-MAD, which also gave the vibrations, and relaxed with its cell in r²SCAN (our DFT code). The gap with vibrations is from one snapshot, so its difference from the gap at rest is noisy. A gap is at Γ. It passes over one filled level for every 20 anions, and up to as many empty ones that are spread over fewer than ten atoms. The optical permittivity is from r²SCAN in VASP.", "check_against_measurements": {"summary": "Barriers for holes were compared with 18 photoemission values from three groups, mostly of simple oxides on GaN. A change of insulator within one group's values was 0.63 eV off, against 1.03 eV for predicting no change, but among the metal oxides alone it was hardly better than predicting no change. Barriers for electrons failed the same check (1.6 eV off, no better than no change), and oxynitrides, the interface's own dipole and the other properties are unchecked.", "properties": {"barrier for holes": {"bar": "missed, with an error in a change of 0.63 eV, where 0.5 was allowed and predicting no change gives 1.03", "least_change_taken_as_resolved": "0.65 eV"}}, "failed": {"barrier for electrons": "an error in a change of 1.63 eV, against a bar of 0.50 and 1.60 for predicting no change"}}, "known_limit": "Against 12 measured cases on GaN and SiC, ten of this method's conduction edges were within about 0.8 eV, as often high as low. MgO's was about 3 eV too low, and that of an oxide of Al and Ti 1.5 eV too high. So a change in the barrier for electrons between insulators was no better than predicting none.", "caveats": ["By our own rule, a cell is partly crystallised if its cations' strongest Bragg peak is over half a perfect crystal's. Glassy ones have 0.15 to 0.4 of it, and some lie between.", "The hybrid's gaps of these glasses can miss those of real films by about 2 eV either way. Silica's is 9.9 eV against a measured 8.9 (Afanas'ev and Stesmans, 2000), and MgO's barriers on GaN are 2.3 eV for holes and 0.1 for electrons, against a measured 1.2 and 2.8 (Supardan and colleagues, 2019)."], "quench_ps": 14.4, "partly_crystallised": false, "gap_ev": {"r2scan": 2.423, "hse06": 3.438, "dielectric_dependent_pbe0": 3.634, "dielectric_dependent_pbe0_with_vibrations": 3.675}, "cations": {"Ti": {"anions_around": 5.452, "median_bond_angstrom": 1.944}, "Zn": {"anions_around": 4.077, "median_bond_angstrom": 1.989}}, "largest_force_left_ev_angstrom": 0.068, "structure_from_learned_potential": {"lattice_angstrom": [[11.157, 0.0, 0.0], [0.0, 11.157, 0.0], [0.0, 0.0, 11.157]], "sites_fractional": [["O", 0.3925, 0.3047, 0.5209], ["O", 0.1242, 0.1654, 0.5094], ["O", 0.5718, 0.985, 0.5289], ["O", 0.3196, 0.5454, 0.5604], ["Ti", 0.6019, 0.7309, 0.6827], ["Ti", 0.2482, 0.5545, 0.1978], ["Ti", 0.6306, 0.8536, 0.407], ["Ti", 0.5709, 0.1146, 0.4132], ["O", 0.9109, 0.5536, 0.1268], ["O", 0.5499, 0.5272, 0.4353], ["N", 0.1683, 0.4317, 0.1006], ["Ti", 0.7578, 0.2936, 0.5197], ["Zn", 0.395, 0.0445, 0.2174], ["N", 0.4314, 0.9168, 0.1178], ["O", 0.8312, 0.5667, 0.7816], ["Zn", 0.0149, 0.3554, 0.6192], ["Ti", 0.5059, 0.9632, 0.976], ["O", 0.8482, 0.0128, 0.6739], ["N", 0.3777, 0.4595, 0.2863], ["Ti", 0.1079, 0.8471, 0.5846], ["O", 0.0594, 0.4038, 0.4595], ["Ti", 0.0484, 0.2436, 0.3743], ["O", 0.1641, 0.8799, 0.9246], ["Ti", 0.6978, 0.4745, 0.7888], ["O", 0.2625, 0.918, 0.5114], ["O", 0.613, 0.2056, 0.5638], ["Ti", 0.5135, 0.1557, 0.6879], ["O", 0.7456, 0.3755, 0.6653], ["O", 0.0547, 0.5182, 0.6706], ["O", 0.9855, 0.8903, 0.1555], ["O", 0.6126, 0.311, 0.1474], ["O", 0.4553, 0.8128, 0.6831], ["O", 0.6626, 0.3583, 0.9172], ["Ti", 0.5203, 0.5908, 0.2801], ["O", 0.1673, 0.7194, 0.4841], ["N", 0.6882, 0.7394, 0.5403], ["N", 0.0322, 0.6929, 0.8979], ["O", 0.0485, 0.2198, 0.0527], ["O", 0.7933, 0.0457, 0.143], ["Ti", 0.42, 0.9193, 0.5711], ["Ti", 0.9776, 0.4135, 0.0903], ["Ti", 0.7521, 0.3503, 0.2551], ["O", 0.3787, 0.0475, 0.8961], ["Zn", 0.2398, 0.0042, 0.8145], ["O", 0.1991, 0.8847, 0.2762], ["N", 0.6725, 0.5105, 0.2103], ["O", 0.4689, 0.2645, 0.7935], ["O", 0.1729, 0.2336, 0.2757], ["Ti", 0.985, 0.553, 0.82], ["O", 0.3765, 0.0761, 0.6375], ["Zn", 0.2941, 0.1638, 0.4973], ["Ti", 0.7826, 0.6406, 0.2081], ["Zn", 0.0759, 0.2602, 0.8771], ["O", 0.0139, 0.9498, 0.4952], ["N", 0.2502, 0.6911, 0.0673], ["O", 0.6106, 0.9933, 0.3073], ["O", 0.5984, 0.047, 0.7737], ["Ti", 0.6969, 0.2218, 0.0021], ["Ti", 0.4017, 0.448, 0.4614], ["O", 0.9038, 0.9299, 0.9127], ["Zn", 0.0391, 0.9479, 0.321], ["Ti", 0.8441, 0.9093, 0.069], ["O", 0.9654, 0.1081, 0.3079], ["Ti", 0.4099, 0.7518, 0.0867], ["O", 0.7897, 0.4309, 0.4245], ["N", 0.1031, 0.9828, 0.7136], ["O", 0.1998, 0.756, 0.7216], ["Zn", 0.2777, 0.4363, 0.9378], ["O", 0.5873, 0.5692, 0.7193], ["N", 0.7212, 0.8226, 0.7566], ["O", 0.4133, 0.1219, 0.3673], ["Ti", 0.7484, 0.9973, 0.8178], ["Ti", 0.4024, 0.2175, 0.941], ["O", 0.4846, 0.7891, 0.9411], ["O", 0.6794, 0.9275, 0.9669], ["Ti", 0.208, 0.5969, 0.6657], ["O", 0.1205, 0.5776, 0.2896], ["O", 0.3663, 0.6918, 0.2719], ["O", 0.8261, 0.3028, 0.0971], ["Ti", 0.2003, 0.7019, 0.8979], ["Ti", 0.5899, 0.4692, 0.0463], ["Zn", 0.6741, 0.7473, 0.9288], ["Ti", 0.0178, 0.8508, 0.8216], ["Ti", 0.0088, 0.0886, 0.6227], ["Ti", 0.9826, 0.5011, 0.3512], ["O", 0.4486, 0.8245, 0.432], ["O", 0.0203, 0.2224, 0.7252], ["N", 0.2435, 0.2583, 0.9249], ["Zn", 0.927, 0.1515, 0.1414], ["Ti", 0.2795, 0.7947, 0.3874], ["O", 0.8671, 0.6337, 0.3498], ["N", 0.9641, 0.7854, 0.6658], ["Ti", 0.1994, 0.2653, 0.1073], ["N", 0.2398, 0.5533, 0.8229], ["N", 0.7053, 0.2193, 0.3552], ["O", 0.7863, 0.9144, 0.4334], ["O", 0.5572, 0.1316, 0.0064], ["Ti", 0.8219, 0.8518, 0.6063], ["Zn", 0.7925, 0.0593, 0.328], ["O", 0.4401, 0.3917, 0.0088], ["O", 0.6654, 0.575, 0.9475], ["O", 0.7743, 0.7611, 0.0942], ["Zn", 0.4431, 0.3263, 0.1975], ["O", 0.9018, 0.223, 0.5221], ["O", 0.7893, 0.1407, 0.8993], ["Zn", 0.1432, 0.8315, 0.1072], ["Zn", 0.722, 0.5853, 0.4721], ["O", 0.9868, 0.4168, 0.9164], ["O", 0.6337, 0.7246, 0.2941], ["O", 0.492, 0.6018, 0.1067], ["O", 0.3562, 0.194, 0.125], ["N", 0.9512, 0.3624, 0.2638]]}, "structure_after_r2scan": {"lattice_angstrom": [[11.041, -0.158, 0.183], [-0.158, 11.092, 0.241], [0.183, 0.241, 11.241]], "sites_fractional": [["O", 0.3827, 0.2871, 0.5318], ["O", 0.1229, 0.1624, 0.5054], ["O", 0.564, 0.9814, 0.5325], ["O", 0.3215, 0.5374, 0.5655], ["Ti", 0.6052, 0.7172, 0.6861], ["Ti", 0.249, 0.5555, 0.202], ["Ti", 0.6263, 0.8425, 0.408], ["Ti", 0.5737, 0.1146, 0.4123], ["O", 0.913, 0.5579, 0.1223], ["O", 0.5498, 0.5148, 0.4376], ["N", 0.1727, 0.4379, 0.1004], ["Ti", 0.7598, 0.2907, 0.5227], ["Zn", 0.4115, 0.0513, 0.2084], ["N", 0.4309, 0.9169, 0.1198], ["O", 0.833, 0.5657, 0.7796], ["Zn", 0.0121, 0.3676, 0.6242], ["Ti", 0.5018, 0.9666, 0.9723], ["O", 0.8473, 0.0126, 0.6705], ["N", 0.3741, 0.4546, 0.298], ["Ti", 0.1081, 0.8542, 0.5866], ["O", 0.0509, 0.4006, 0.4606], ["Ti", 0.0448, 0.2426, 0.3741], ["O", 0.1641, 0.8872, 0.9216], ["Ti", 0.702, 0.4639, 0.7895], ["O", 0.2681, 0.9345, 0.4946], ["O", 0.6099, 0.2035, 0.5626], ["Ti", 0.5062, 0.1528, 0.6902], ["O", 0.7611, 0.3694, 0.6656], ["O", 0.065, 0.5269, 0.6718], ["O", 0.9776, 0.8993, 0.1516], ["O", 0.6067, 0.3086, 0.1547], ["O", 0.4554, 0.7894, 0.6814], ["O", 0.6721, 0.3556, 0.9252], ["Ti", 0.5186, 0.5807, 0.2812], ["O", 0.1778, 0.7226, 0.4954], ["N", 0.6905, 0.7334, 0.5416], ["N", 0.0354, 0.6948, 0.903], ["O", 0.0503, 0.2275, 0.0518], ["O", 0.7855, 0.0561, 0.1339], ["Ti", 0.4186, 0.9067, 0.5769], ["Ti", 0.9824, 0.4191, 0.0882], ["Ti", 0.7491, 0.3502, 0.2512], ["O", 0.376, 0.0556, 0.8992], ["Zn", 0.2449, 0.0116, 0.8032], ["O", 0.1881, 0.878, 0.2743], ["N", 0.6708, 0.5106, 0.2106], ["O", 0.4797, 0.2674, 0.789], ["O", 0.173, 0.2363, 0.2742], ["Ti", 0.9878, 0.5618, 0.8183], ["O", 0.3686, 0.058, 0.6521], ["Zn", 0.2933, 0.1375, 0.4984], ["Ti", 0.7867, 0.6405, 0.2026], ["Zn", 0.0802, 0.2664, 0.8733], ["O", 0.0045, 0.9421, 0.4961], ["N", 0.2468, 0.6972, 0.0705], ["O", 0.6063, 0.9898, 0.3117], ["O", 0.594, 0.044, 0.7745], ["Ti", 0.7048, 0.2117, 0.0068], ["Ti", 0.3983, 0.4354, 0.471], ["O", 0.9018, 0.9324, 0.9087], ["Zn", 0.0321, 0.9443, 0.321], ["Ti", 0.8384, 0.9169, 0.0644], ["O", 0.9641, 0.1061, 0.3071], ["Ti", 0.4089, 0.7509, 0.0917], ["O", 0.7912, 0.429, 0.4207], ["N", 0.1027, 0.9867, 0.7083], ["O", 0.2056, 0.7718, 0.72], ["Zn", 0.2856, 0.4465, 0.9349], ["O", 0.5887, 0.5513, 0.7189], ["N", 0.7178, 0.8223, 0.7552], ["O", 0.4253, 0.1472, 0.3479], ["Ti", 0.7448, 0.9946, 0.813], ["Ti", 0.4041, 0.2255, 0.941], ["O", 0.4782, 0.793, 0.9415], ["O", 0.676, 0.9284, 0.9665], ["Ti", 0.2185, 0.6097, 0.6664], ["O", 0.1202, 0.5794, 0.2931], ["O", 0.3648, 0.6909, 0.2728], ["O", 0.8274, 0.3061, 0.0993], ["Ti", 0.2055, 0.7122, 0.8995], ["Ti", 0.5867, 0.4657, 0.0465], ["Zn", 0.6684, 0.7489, 0.9282], ["Ti", 0.0178, 0.8535, 0.8217], ["Ti", 0.0071, 0.0976, 0.624], ["Ti", 0.976, 0.4977, 0.351], ["O", 0.447, 0.8155, 0.4371], ["O", 0.0201, 0.2279, 0.7247], ["N", 0.2471, 0.2678, 0.9211], ["Zn", 0.9287, 0.1542, 0.1445], ["Ti", 0.2802, 0.7974, 0.3831], ["O", 0.867, 0.6359, 0.3438], ["N", 0.965, 0.7843, 0.673], ["Ti", 0.2006, 0.2706, 0.107], ["N", 0.2501, 0.5696, 0.8237], ["N", 0.7093, 0.2153, 0.3559], ["O", 0.7837, 0.9129, 0.4326], ["O", 0.5567, 0.1314, 0.0087], ["Ti", 0.8274, 0.8542, 0.6011], ["Zn", 0.79, 0.0558, 0.3237], ["O", 0.4442, 0.3973, 0.9961], ["O", 0.661, 0.5758, 0.9436], ["O", 0.77, 0.7639, 0.0901], ["Zn", 0.4393, 0.3068, 0.2319], ["O", 0.8992, 0.2135, 0.5188], ["O", 0.7876, 0.1413, 0.8925], ["Zn", 0.1386, 0.8361, 0.1062], ["Zn", 0.7192, 0.5828, 0.4663], ["O", 0.994, 0.4228, 0.9155], ["O", 0.6324, 0.7213, 0.298], ["O", 0.4847, 0.596, 0.1114], ["O", 0.3561, 0.2003, 0.1205], ["N", 0.9536, 0.3627, 0.2623]]}, "run_times": ["r²SCAN and HSE06 on the channel's crystal in our DFT code (4 atoms): 11 s on 16 vCPUs (Intel Xeon).", "melt, quench and vibrations of the glass with PET-MAD, 6 runs (112 atoms): 2,513 to 3,206 s each on 4 vCPUs (AMD EPYC).", "r²SCAN relaxation of the glass in our DFT code, 6 runs (112 atoms): 380 to 791 s each on 16 vCPUs (Intel Xeon).", "levels of the glass in our DFT code, once with HSE06 and twice with dielectric-dependent PBE0, 6 runs (112 atoms): 504 to 1,305 s each on 16 vCPUs (Intel Xeon).", "melt and quench of the insulator on the channel with PET-MAD, 10 runs (296 atoms): 675 to 3,005 s each on 16 vCPUs (AMD EPYC, Intel Xeon).", "r²SCAN relaxation of the stack in our DFT code, 10 runs (386 atoms): 637 to 1,239 s each on 16 vCPUs (Intel Xeon)."]}